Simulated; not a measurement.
{"formula": "Na2Pb2Ge2O7", "space_group": "P-3", "property": "spin–orbit splittings at the band edges", "method": {"name": "r²SCAN with spin–orbit coupling", "program": "dft", "known_error": "In our tests on 11 semiconductors with no atom heavier than tellurium, r²SCAN's split-off energies were typically 5% under the measured ones (in Carrier and Wei, arXiv:cond-mat/0403409), while its gaps are usually too narrow, and its spin splittings have had only one test against measurement (Sakano et al., arXiv:1205.3005)."}, "notes": ["The bands, and so the gap, were made self-consistent with spin–orbit coupling, with no atom moved.", "The crystal has an inversion, which with time reversal keeps every level twofold, so no band's spins are split.", "Coordinates of k are in the reciprocal axes of the conventional cell.", "The remaining notes are on the crystal's structure and ground state.", "The gap in r²SCAN is typically 20 to 30% too narrow, by our tests."], "structure": {"cell": {"a": 5.542, "c": 7.459}, "sites": [["Na", "2d", "1/3", "2/3", 0.4461], ["Pb", "2d", "1/3", "2/3", 0.8807], ["Ge", "2c", 0, 0, 0.2418], ["O", "1a", 0, 0, 0], ["O", "6g", 0.0539, 0.3269, 0.6945]], "relaxed_in": "r²SCAN", "starting_structure": "a calculated one, made by putting other elements into a structure from the Materials Project or the Crystallography Open Database and relaxing it with the learned potential PET-OMat"}, "values": {"r²SCAN_gap_without_the_coupling_eV": 3.15, "r²SCAN_gap_with_the_coupling_eV": 3.05, "valence_top_at": "Γ", "conduction_bottom_at": "near k = (0.67, −0.33, 0.12)", "valence_spin_splitting_meV": 0, "valence_spin_splitting_coefficient_α_eV_Å": 0, "conduction_spin_splitting_meV": 0, "conduction_spin_splitting_coefficient_α_eV_Å": 0}, "ground_state": {"method": "r²SCAN", "program": "dft", "energy_above_hull_meV_per_atom": 0, "magnetic_order": "none"}, "notes_on_the_results": {"notes": ["Without the coupling, neither edge is a threefold level that lies clear of the other bands, so no split-off energy is given."]}, "run_times": {"this_property": ["r²SCAN+SOC single point with band energies (13 atoms, 48 k-points, with a search for the band edges over many further k-points): 11 s on 16 vCPUs (Intel Xeon)."]}}